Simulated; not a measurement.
{"formula": "IrTa(PO4)3", "space_group": "P1", "property": "infrared spectrum", "method": {"name": "r²SCAN, from the harmonic vibrations at Γ and the Born charges, with those charges from Berry phases, and with the electronic permittivity in HSE06", "program": "dft", "known_error": "In our tests of r²SCAN on 200 measured infrared and Raman lines of 41 crystals, half of the frequencies were within 1.6% and nine in ten within 7%, soft ones worst, but no intensity was compared with a measurement; none of those tests was on a magnet."}, "notes": ["In our tests HSE06's electronic permittivity was 5% below the measured one in MnO, and 7 to 25% below PBEsol+U's in four oxides.", "By symmetry, the optical modes are 99A, seen in both Raman and infrared spectra.", "Only a few kinds of bond are examined in naming a mode's motion, so it may also stretch others.", "The lines are at their harmonic, transverse frequencies. Stability away from Γ wasn't calculated. Intensities are areas, averaged over directions and for a mole of the formula as it's written. A relative one has the largest as 100. Only the main shares of the kinetic energy are given.", "The values leave out spin–orbit coupling.", "The remaining notes are on the crystal's structure and ground state.", "The magnetic orders were compared without spin–orbit coupling, which is strong on Ir, and can change which is lowest.", "r²SCAN can choose the wrong magnetic order, or give one to a crystal that really has none."], "caution": "The crystal's structure or ground state is in some doubt; see the notes after the results.", "values": {"infrared_active_lines": 99, "strongest_line_cm-1": 943, "its_intensity_km_per_mol": 3349, "total_intensity_km_per_mol": 24384, "highest_polar_longitudinal_frequency_cm-1": 1247, "lines": [{"frequency_cm-1": 48, "symmetry": "A", "relative_intensity": 0, "raman_active": true, "kinetic_energy": "O 75%", "motion": "turns PO₄ groups"}, {"frequency_cm-1": 78, "symmetry": "A", "relative_intensity": 0, "raman_active": true, "kinetic_energy": "O 72%", "motion": "turns PO₄ groups"}, {"frequency_cm-1": 103, "symmetry": "A", "relative_intensity": 0, "raman_active": true, "kinetic_energy": "Ta 37%, O 33%, Ir 27%"}, {"frequency_cm-1": 108, "symmetry": "A", "relative_intensity": 0, "raman_active": true, "kinetic_energy": "O 59%, Ta 18%, Ir 17%"}, {"frequency_cm-1": 113, "symmetry": "A", "relative_intensity": 0, "raman_active": true, "kinetic_energy": "O 55%, Ir 22%, Ta 17%"}, {"frequency_cm-1": 123, "symmetry": "A", "relative_intensity": 0, "raman_active": true, "kinetic_energy": "O 42%, Ta 28%, Ir 18%"}, {"frequency_cm-1": 125, "symmetry": "A", "relative_intensity": 1, "raman_active": true, "kinetic_energy": "O 41%, Ta 32%"}, {"frequency_cm-1": 128, "symmetry": "A", "relative_intensity": 0, "raman_active": true, "kinetic_energy": "Ta 39%, O 31%, Ir 16%"}, {"frequency_cm-1": 132, "symmetry": "A", "relative_intensity": 0, "raman_active": true, "kinetic_energy": "O 57%, Ta 18%, Ir 18%"}, {"frequency_cm-1": 135, "symmetry": "A", "relative_intensity": 0, "raman_active": true, "kinetic_energy": "O 56%, Ta 21%"}, {"frequency_cm-1": 138, "symmetry": "A", "relative_intensity": 0, "raman_active": true, "kinetic_energy": "O 39%, Ta 33%, Ir 20%"}, {"frequency_cm-1": 143, "symmetry": "A", "relative_intensity": 0, "raman_active": true, "kinetic_energy": "Ir 40%, O 35%, Ta 20%"}, {"frequency_cm-1": 147, "symmetry": "A", "relative_intensity": 0, "raman_active": true, "kinetic_energy": "O 61%, Ir 24%"}, {"frequency_cm-1": 155, "symmetry": "A", "relative_intensity": 0, "raman_active": true, "kinetic_energy": "O 69%, P 15%", "motion": "shifts PO₄ groups"}, {"frequency_cm-1": 167, "symmetry": "A", "relative_intensity": 0, "raman_active": true, "kinetic_energy": "O 68%"}, {"frequency_cm-1": 171, "symmetry": "A", "relative_intensity": 1, "raman_active": true, "kinetic_energy": "O 65%"}, {"frequency_cm-1": 172, "symmetry": "A", "relative_intensity": 2, "raman_active": true, "kinetic_energy": "O 65%, P 16%"}, {"frequency_cm-1": 181, "symmetry": "A", "relative_intensity": 0, "raman_active": true, "kinetic_energy": "O 82%"}, {"frequency_cm-1": 187, "symmetry": "A", "relative_intensity": 3, "raman_active": true, "kinetic_energy": "O 78%"}, {"frequency_cm-1": 190, "symmetry": "A", "relative_intensity": 0, "raman_active": true, "kinetic_energy": "O 81%"}, {"frequency_cm-1": 201, "symmetry": "A", "relative_intensity": 2, "raman_active": true, "kinetic_energy": "O 86%"}, {"frequency_cm-1": 216, "symmetry": "A", "relative_intensity": 0, "raman_active": true, "kinetic_energy": "O 72%, Ta 19%", "motion": "turns PO₄ groups"}, {"frequency_cm-1": 220, "symmetry": "A", "relative_intensity": 3, "raman_active": true, "kinetic_energy": "O 82%"}, {"frequency_cm-1": 229, "symmetry": "A", "relative_intensity": 3, "raman_active": true, "kinetic_energy": "O 82%"}, {"frequency_cm-1": 237, "symmetry": "A", "relative_intensity": 2, "raman_active": true, "kinetic_energy": "O 71%"}, {"frequency_cm-1": 239, "symmetry": "A", "relative_intensity": 1, "raman_active": true, "kinetic_energy": "O 76%"}, {"frequency_cm-1": 245, "symmetry": "A", "relative_intensity": 5, "raman_active": true, "kinetic_energy": "O 76%"}, {"frequency_cm-1": 249, "symmetry": "A", "relative_intensity": 0, "raman_active": true, "kinetic_energy": "O 84%", "motion": "turns PO₄ groups"}, {"frequency_cm-1": 258, "symmetry": "A", "relative_intensity": 2, "raman_active": true, "kinetic_energy": "O 81%", "motion": "turns PO₄ groups"}, {"frequency_cm-1": 259, "symmetry": "A", "relative_intensity": 2, "raman_active": true, "kinetic_energy": "O 81%", "motion": "turns PO₄ groups"}, {"frequency_cm-1": 263, "symmetry": "A", "relative_intensity": 1, "raman_active": true, "kinetic_energy": "O 80%", "motion": "turns PO₄ groups"}, {"frequency_cm-1": 275, "symmetry": "A", "relative_intensity": 10, "raman_active": true, "kinetic_energy": "O 70%"}, {"frequency_cm-1": 282, "symmetry": "A", "relative_intensity": 6, "raman_active": true, "kinetic_energy": "O 69%"}, {"frequency_cm-1": 301, "symmetry": "A", "relative_intensity": 5, "raman_active": true, "kinetic_energy": "O 81%"}, {"frequency_cm-1": 307, "symmetry": "A", "relative_intensity": 1, "raman_active": true, "kinetic_energy": "O 80%, P 16%"}, {"frequency_cm-1": 309, "symmetry": "A", "relative_intensity": 0, "raman_active": true, "kinetic_energy": "O 85%"}, {"frequency_cm-1": 311, "symmetry": "A", "relative_intensity": 11, "raman_active": true, "kinetic_energy": "O 83%"}, {"frequency_cm-1": 319, "symmetry": "A", "relative_intensity": 4, "raman_active": true, "kinetic_energy": "O 81%"}, {"frequency_cm-1": 322, "symmetry": "A", "relative_intensity": 4, "raman_active": true, "kinetic_energy": "O 83%"}, {"frequency_cm-1": 335, "symmetry": "A", "relative_intensity": 6, "raman_active": true, "kinetic_energy": "O 85%"}, {"frequency_cm-1": 339, "symmetry": "A", "relative_intensity": 10, "raman_active": true, "kinetic_energy": "O 80%"}, {"frequency_cm-1": 344, "symmetry": "A", "relative_intensity": 12, "raman_active": true, "kinetic_energy": "O 81%"}, {"frequency_cm-1": 351, "symmetry": "A", "relative_intensity": 1, "raman_active": true, "kinetic_energy": "O 78%"}, {"frequency_cm-1": 354, "symmetry": "A", "relative_intensity": 1, "raman_active": true, "kinetic_energy": "O 81%"}, {"frequency_cm-1": 374, "symmetry": "A", "relative_intensity": 3, "raman_active": true, "kinetic_energy": "O 84%"}, {"frequency_cm-1": 384, "symmetry": "A", "relative_intensity": 4, "raman_active": true, "kinetic_energy": "O 90%", "motion": "bends PO₄ groups"}, {"frequency_cm-1": 396, "symmetry": "A", "relative_intensity": 4, "raman_active": true, "kinetic_energy": "O 90%", "motion": "bends PO₄ groups"}, {"frequency_cm-1": 401, "symmetry": "A", "relative_intensity": 0, "raman_active": true, "kinetic_energy": "O 92%", "motion": "bends PO₄ groups"}, {"frequency_cm-1": 406, "symmetry": "A", "relative_intensity": 0, "raman_active": true, "kinetic_energy": "O 94%", "motion": "bends PO₄ groups"}, {"frequency_cm-1": 425, "symmetry": "A", "relative_intensity": 0, "raman_active": true, "kinetic_energy": "O 95%", "motion": "bends PO₄ groups"}, {"frequency_cm-1": 428, "symmetry": "A", "relative_intensity": 0, "raman_active": true, "kinetic_energy": "O 97%", "motion": "bends PO₄ groups"}, {"frequency_cm-1": 431, "symmetry": "A", "relative_intensity": 0, "raman_active": true, "kinetic_energy": "O 96%", "motion": "bends PO₄ groups"}, {"frequency_cm-1": 442, "symmetry": "A", "relative_intensity": 0, "raman_active": true, "kinetic_energy": "O 89%", "motion": "bends PO₄ groups"}, {"frequency_cm-1": 459, "symmetry": "A", "relative_intensity": 0, "raman_active": true, "kinetic_energy": "O 96%", "motion": "bends PO₄ groups"}, {"frequency_cm-1": 462, "symmetry": "A", "relative_intensity": 0, "raman_active": true, "kinetic_energy": "O 93%", "motion": "bends PO₄ groups"}, {"frequency_cm-1": 465, "symmetry": "A", "relative_intensity": 2, "raman_active": true, "kinetic_energy": "O 94%", "motion": "bends PO₄ groups"}, {"frequency_cm-1": 467, "symmetry": "A", "relative_intensity": 2, "raman_active": true, "kinetic_energy": "O 93%", "motion": "bends PO₄ groups"}, {"frequency_cm-1": 535, "symmetry": "A", "relative_intensity": 2, "raman_active": true, "kinetic_energy": "O 56%, P 43%", "motion": "bends PO₄ groups"}, {"frequency_cm-1": 535, "symmetry": "A", "relative_intensity": 2, "raman_active": true, "kinetic_energy": "O 54%, P 45%", "motion": "bends PO₄ groups"}, {"frequency_cm-1": 549, "symmetry": "A", "relative_intensity": 2, "raman_active": true, "kinetic_energy": "O 54%, P 41%", "motion": "bends PO₄ groups"}, {"frequency_cm-1": 551, "symmetry": "A", "relative_intensity": 3, "raman_active": true, "kinetic_energy": "O 54%, P 41%", "motion": "bends PO₄ groups"}, {"frequency_cm-1": 557, "symmetry": "A", "relative_intensity": 2, "raman_active": true, "kinetic_energy": "O 57%, P 40%", "motion": "bends PO₄ groups"}, {"frequency_cm-1": 563, "symmetry": "A", "relative_intensity": 0, "raman_active": true, "kinetic_energy": "O 62%, P 38%", "motion": "bends PO₄ groups"}, {"frequency_cm-1": 571, "symmetry": "A", "relative_intensity": 4, "raman_active": true, "kinetic_energy": "O 58%, P 40%", "motion": "bends PO₄ groups"}, {"frequency_cm-1": 574, "symmetry": "A", "relative_intensity": 1, "raman_active": true, "kinetic_energy": "O 57%, P 41%", "motion": "bends PO₄ groups"}, {"frequency_cm-1": 592, "symmetry": "A", "relative_intensity": 0, "raman_active": true, "kinetic_energy": "O 58%, P 36%", "motion": "bends PO₄ groups"}, {"frequency_cm-1": 592, "symmetry": "A", "relative_intensity": 0, "raman_active": true, "kinetic_energy": "O 58%, P 38%", "motion": "bends PO₄ groups"}, {"frequency_cm-1": 594, "symmetry": "A", "relative_intensity": 0, "raman_active": true, "kinetic_energy": "O 57%, P 39%", "motion": "bends PO₄ groups"}, {"frequency_cm-1": 600, "symmetry": "A", "relative_intensity": 0, "raman_active": true, "kinetic_energy": "O 57%, P 39%", "motion": "bends PO₄ groups"}, {"frequency_cm-1": 623, "symmetry": "A", "relative_intensity": 0, "raman_active": true, "kinetic_energy": "O 60%, P 37%", "motion": "bends PO₄ groups"}, {"frequency_cm-1": 631, "symmetry": "A", "relative_intensity": 4, "raman_active": true, "kinetic_energy": "O 62%, P 37%", "motion": "bends PO₄ groups"}, {"frequency_cm-1": 633, "symmetry": "A", "relative_intensity": 4, "raman_active": true, "kinetic_energy": "O 61%, P 37%", "motion": "bends PO₄ groups"}, {"frequency_cm-1": 657, "symmetry": "A", "relative_intensity": 2, "raman_active": true, "kinetic_energy": "O 63%, P 33%", "motion": "bends PO₄ groups"}, {"frequency_cm-1": 658, "symmetry": "A", "relative_intensity": 1, "raman_active": true, "kinetic_energy": "O 64%, P 32%", "motion": "bends PO₄ groups"}, {"frequency_cm-1": 666, "symmetry": "A", "relative_intensity": 0, "raman_active": true, "kinetic_energy": "O 64%, P 31%", "motion": "bends PO₄ groups"}, {"frequency_cm-1": 921, "symmetry": "A", "relative_intensity": 57, "raman_active": true, "kinetic_energy": "O 61%, P 39%", "motion": "stretches P–O antisymmetrically"}, {"frequency_cm-1": 936, "symmetry": "A", "relative_intensity": 21, "raman_active": true, "kinetic_energy": "O 69%, P 31%", "motion": "stretches P–O antisymmetrically"}, {"frequency_cm-1": 939, "symmetry": "A", "relative_intensity": 37, "raman_active": true, "kinetic_energy": "O 66%, P 34%", "motion": "stretches P–O antisymmetrically"}, {"frequency_cm-1": 943, "symmetry": "A", "relative_intensity": 100, "raman_active": true, "kinetic_energy": "O 65%, P 35%", "motion": "stretches P–O antisymmetrically"}, {"frequency_cm-1": 948, "symmetry": "A", "relative_intensity": 70, "raman_active": true, "kinetic_energy": "O 64%, P 36%", "motion": "stretches P–O antisymmetrically"}, {"frequency_cm-1": 962, "symmetry": "A", "relative_intensity": 26, "raman_active": true, "kinetic_energy": "O 69%, P 31%", "motion": "stretches P–O antisymmetrically"}, {"frequency_cm-1": 978, "symmetry": "A", "relative_intensity": 0, "raman_active": true, "kinetic_energy": "O 66%, P 34%", "motion": "stretches P–O antisymmetrically"}, {"frequency_cm-1": 990, "symmetry": "A", "relative_intensity": 14, "raman_active": true, "kinetic_energy": "O 69%, P 31%", "motion": "stretches P–O antisymmetrically"}, {"frequency_cm-1": 994, "symmetry": "A", "relative_intensity": 13, "raman_active": true, "kinetic_energy": "O 72%, P 28%", "motion": "stretches P–O antisymmetrically"}, {"frequency_cm-1": 1004, "symmetry": "A", "relative_intensity": 42, "raman_active": true, "kinetic_energy": "O 68%, P 32%", "motion": "stretches P–O antisymmetrically"}, {"frequency_cm-1": 1019, "symmetry": "A", "relative_intensity": 6, "raman_active": true, "kinetic_energy": "O 73%, P 27%", "motion": "stretches P–O antisymmetrically"}, {"frequency_cm-1": 1023, "symmetry": "A", "relative_intensity": 14, "raman_active": true, "kinetic_energy": "O 77%, P 23%", "motion": "stretches P–O"}, {"frequency_cm-1": 1026, "symmetry": "A", "relative_intensity": 46, "raman_active": true, "kinetic_energy": "O 73%, P 27%", "motion": "stretches P–O"}, {"frequency_cm-1": 1038, "symmetry": "A", "relative_intensity": 14, "raman_active": true, "kinetic_energy": "O 80%, P 19%", "motion": "stretches P–O"}, {"frequency_cm-1": 1042, "symmetry": "A", "relative_intensity": 45, "raman_active": true, "kinetic_energy": "O 71%, P 29%", "motion": "stretches P–O antisymmetrically"}, {"frequency_cm-1": 1065, "symmetry": "A", "relative_intensity": 3, "raman_active": true, "kinetic_energy": "O 94%", "motion": "stretches P–O"}, {"frequency_cm-1": 1070, "symmetry": "A", "relative_intensity": 7, "raman_active": true, "kinetic_energy": "O 95%", "motion": "stretches P–O"}, {"frequency_cm-1": 1089, "symmetry": "A", "relative_intensity": 7, "raman_active": true, "kinetic_energy": "O 92%", "motion": "stretches P–O"}, {"frequency_cm-1": 1094, "symmetry": "A", "relative_intensity": 11, "raman_active": true, "kinetic_energy": "O 91%", "motion": "stretches P–O"}, {"frequency_cm-1": 1117, "symmetry": "A", "relative_intensity": 7, "raman_active": true, "kinetic_energy": "O 81%, P 19%", "motion": "stretches P–O"}, {"frequency_cm-1": 1124, "symmetry": "A", "relative_intensity": 27, "raman_active": true, "kinetic_energy": "O 75%, P 25%", "motion": "stretches P–O"}, {"frequency_cm-1": 1174, "symmetry": "A", "relative_intensity": 1, "raman_active": true, "kinetic_energy": "O 70%, P 30%", "motion": "stretches P–O antisymmetrically"}, {"frequency_cm-1": 1209, "symmetry": "A", "relative_intensity": 0, "raman_active": true, "kinetic_energy": "O 71%, P 29%", "motion": "stretches P–O antisymmetrically"}, {"frequency_cm-1": 1223, "symmetry": "A", "relative_intensity": 5, "raman_active": true, "kinetic_energy": "O 71%, P 29%", "motion": "stretches P–O antisymmetrically"}]}, "structure": {"cell": {"a": 8.419, "b": 8.425, "c": 8.858, "alpha": 61.61, "beta": 61.73, "gamma": 60.17}, "sites": [["Ir", "1a", 0, 0, 0], ["Ir", "1a", 0.496, 0.4962, 0.5128], ["Ta", "1a", 0.2155, 0.2123, 0.3587], ["Ta", "1a", 0.7098, 0.7076, 0.8758], ["P", "1a", 0.1148, 0.8123, 0.6957], ["P", "1a", 0.3146, 0.6114, 0.1933], ["P", "1a", 0.3784, 0.1136, 0.6955], ["P", "1a", 0.6116, 0.8832, 0.1934], ["P", "1a", 0.8145, 0.3767, 0.6947], ["P", "1a", 0.885, 0.3138, 0.1916], ["O", "1a", 0.0863, 0.2434, 0.2083], ["O", "1a", 0.1386, 0.8337, 0.8458], ["O", "1a", 0.155, 0.9752, 0.5192], ["O", "1a", 0.17, 0.8149, 0.1572], ["O", "1a", 0.1846, 0.1389, 0.8445], ["O", "1a", 0.2465, 0.4615, 0.212], ["O", "1a", 0.2479, 0.6146, 0.6799], ["O", "1a", 0.337, 0.5561, 0.3752], ["O", "1a", 0.3541, 0.1523, 0.5185], ["O", "1a", 0.4574, 0.2517, 0.6752], ["O", "1a", 0.4646, 0.0841, 0.2086], ["O", "1a", 0.5078, 0.5925, 0.0406], ["O", "1a", 0.5293, 0.9082, 0.7413], ["O", "1a", 0.5465, 0.7397, 0.3736], ["O", "1a", 0.5964, 0.8617, 0.0383], ["O", "1a", 0.616, 0.4565, 0.6755], ["O", "1a", 0.739, 0.3387, 0.3697], ["O", "1a", 0.8163, 0.8578, 0.1611], ["O", "1a", 0.8218, 0.5305, 0.7383], ["O", "1a", 0.8282, 0.1852, 0.8471], ["O", "1a", 0.8618, 0.1698, 0.1525], ["O", "1a", 0.8666, 0.5053, 0.0353], ["O", "1a", 0.9076, 0.8252, 0.7396], ["O", "1a", 0.9777, 0.3502, 0.5193]], "relaxed_in": "r²SCAN", "starting_structure": "a guess, made by putting other elements into another crystal's structure, and relaxing or resizing it with learned potentials"}, "ground_state": {"method": "r²SCAN", "program": "dft", "energy_above_hull_meV_per_atom": 6, "magnetic_order": "ferromagnetic", "kind_of_order_is_decided_in_this_method": false}, "notes_on_the_results": {"notes": ["The Born charges, as means over directions and each element's atoms, are 4.33 for Ir, 6.98 for Ta, 4.84 for P and −2.15 for O. A line's dipole needn't follow from the mean Born charges, since their principal values run from 3.19 to 4.91 for Ir, from 3.37 to 6.15 for P and from −5.16 to −0.58 for O.", "The remaining notes are on the crystal's structure and ground state.", "The crystal's structure is within 0.1 Å of space group R3.", "The crystal's relaxation began in space group R3c with 34 atoms in the primitive cell, and didn't keep that symmetry.", "The magnetic order is undecided, since the lowest states are too close to rank with confidence.", "The gap depends on the order: in r²SCAN and on the same k-points, another state, with opposed spins and no net moment, has a gap that is 0.08 eV wider.", "Without a U, the gap in r²SCAN of a compound with moments on an open d shell can be several times too narrow."]}, "run_times": {"this_property": ["r²SCAN finite-difference Γ-point phonons with their ground state (34 atoms, 108 k-points, spin-polarised): 4.1 h on 16 vCPUs (AMD EPYC).", "r²SCAN single point with Berry-phase polarisation, 205 runs (34 atoms, 5×5×5 k-mesh, spin-polarised): 56 s to 4.7 min each on 16 vCPUs, summing to 6.7 h.", "HSE06 single point (34 atoms, 3×3×3 k-mesh, spin-polarised): 5.0 min on 16 vCPUs (Intel Xeon).", "HSE06 DFPT permittivity and Born charges with their ground state (34 atoms, 3×3×3 k-mesh, further k-points of its own for the field's response, spin-polarised): 32 min on 32 vCPUs (AMD EPYC).", "Together these used 192 vCPU-hours."]}}